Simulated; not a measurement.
{"formula": "K3NO4", "space_group": "Pnma", "property": "band gap under pressure", "method": {"name": "r²SCAN, from cells of slightly less and more volume with the shape and atoms relaxed, at 0 K", "program": "dft", "known_error": "In our tests of r²SCAN on nine mostly stiff crystals without moments, the gap's dE/d ln V was on average 1.0 eV from the measured one and its dE/dP 7 meV per GPa, though a soft crystal's error per GPa can be many times that."}, "notes": ["The remaining notes are on the crystal's structure and ground state.", "The gap in r²SCAN is typically 20 to 30% too narrow, by our tests."], "values": {"gap_slope_with_pressure_meV_per_GPa": 161, "gap_slope_with_log_volume_eV": -6.64, "least_direct_gap_slope_with_log_volume_eV": -6.64, "hydrostatic_bulk_modulus_GPa": 41.3}, "structure": {"cell": {"a": 10.86, "b": 7.934, "c": 5.679}, "sites": [["K", "4c", 0.0685, 0.25, 0.1252], ["K", "8d", 0.1435, 0.0081, 0.6761], ["N", "4c", 0.384, 0.25, 0.7874], ["O", "4c", 0.2728, 0.25, 0.9074], ["O", "4c", 0.4797, 0.25, 0.9505], ["O", "8d", 0.1077, 0.6062, 0.1497]], "relaxed_in": "r²SCAN", "starting_structure": "a measured one from the Crystallography Open Database"}, "ground_state": {"method": "r²SCAN", "program": "dft", "energy_above_hull_meV_per_atom": 0, "band_gap_eV": 4.47, "magnetic_order": "none"}, "notes_on_the_results": {"notes": ["With 2% less and more volume (steps of 0.02 in ln V), and the shape and atoms relaxed, the pressure changes by +0.89 and −0.76 GPa, which is a bulk modulus of 41.3 GPa. Each 1% of volume changes a by 0.19%, b by 0.35% and c by 0.46%.", "The r²SCAN gap changes by +133 meV when squeezed and by −133 meV when stretched, so dE/d ln V is −6.64 eV and dE/dP is 160.9 meV per GPa.", "The gap stays direct, so the least direct gap has nearly the same slope."]}, "run_times": {"this_property": ["r²SCAN relaxation in a fixed cell, 8 runs (32 atoms, 90 k-points): from 16 s to 61 s (both of those: 5 steps) on 16 vCPUs, summing to 4.6 min.", "r²SCAN single point with band energies, 3 runs (32 atoms, 24 k-points, bands at 52 k-points): 9 to 24 s each on 16 vCPUs, summing to 56 s.", "Together these used 88 vCPU-minutes."]}}